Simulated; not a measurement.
{"title": "CBr₄(g) → CBr₃* + Br*, at two bonded surface atoms (bare Ga and bare N) on GaN(10-10)", "sort": "dissociative adsorption", "process": "epitaxy on GaN from the vapour, or its doping, pretreatment or contamination", "equation": "CBr₄(g) → CBr₃* + Br*", "surface": "GaN(10-10): the unreconstructed m-plane. It is clean. The site is two bonded surface atoms (Ga and N), which are bare. In the equation, * marks a group on the surface.", "molecules": ["carbon tetrabromide"], "series": [{"series": "dissociative adsorption, as the reaction changes (crystal: GaN; face: (10-10); cover of the other sites: none; at two bonded surface atoms (bare Ga and bare N))", "what_changes": "the reaction", "here": "CBr₄(g) → CBr₃* + Br*"}, {"series": "dissociative adsorption, as the face changes (reaction: CBr₄(g) → CBr₃* + Br*; crystal: GaN; cover of the other sites: none)", "what_changes": "the face", "here": "(10-10), at two bonded surface atoms (bare Ga and bare N)"}, {"series": "dissociative adsorption, as the crystal changes (reaction: CBr₄(g) → CBr₃* + Br*; face: (10-10); cover of the other sites: none; site: two bonded surface atoms)", "what_changes": "the crystal", "here": "GaN, at two bonded surface atoms (bare Ga and bare N)"}, {"series": "dissociative adsorption, as the site changes (reaction: CBr₄(g) → CBr₃* + Br*; crystal: GaN; face: (10-10); cover of the other sites: none)", "what_changes": "the site", "here": "at two bonded surface atoms (bare Ga and bare N)"}], "method": {"slab": "The slab has 6 atomic layers, and was built at the bulk's r²SCAN+rVV10 lattice constants. Its lowest two layers are held, as is the underside's ending of H. The top's reconstruction and cover were chosen, and weren't tested against others. For this record DFT relaxed all but the 48 held atoms of the slab's 112 (Ga₄₈N₄₈H₁₆), in a periodic cell of 12.71 by 10.35 Å at 90° (1.32 nm²) that is 25 Å high.", "dft": "Plane-wave PAW DFT in our DFT code, with a cutoff of 510 eV (around which the plane waves fade out), a 2×2 mesh of k-points shifted from Γ by 0.5 and 0.5 of a step, Gaussian smearing of 0.02 eV and a dipole correction. Each gas is one molecule in a box, at the same cutoff. Structures were converged on r²SCAN+rVV10's own forces, to 0.03 eV/Å unless a doubt says otherwise, by our optimiser, in which a learned potential only chooses the next point. Each energy is then a single point with a search for lower electronic states, magnetic ones included. The values in HSE06-D3(BJ), rev-vdW-DF2, RPBE and ωB97M-V are such single points on r²SCAN+rVV10's structures, and not those methods' own minima or saddles. RPBE has no dispersion term, so can put a state that dispersion binds, as it does a large adsorbed molecule, far too high.", "search": "Paths were searched with the potential PET-MAD (PET-MAD-S 1.6, learned from r²SCAN without spin), with D3(BJ) added. From 2 choices of reacting atoms it relaxed 282 poses with the bonds half made, tried to climb from 2 of them to saddles, and drove the bonds from 30 other starts, and found 7 paths, repeats included. The choices were of these sorts: CBr₃ goes to the Ga atom and Br to the N atom; CBr₃ goes to the N atom and Br to the Ga atom. One of the lowest paths was then tried in DFT. A path, or another reaction altogether, may exist.", "zero_point_terms": "They are harmonic, from the vibrations of 11 atoms at and around the reacting bonds, with all the others held. Each is for r²SCAN+rVV10's own states, and needn't suit a method whose value is between others.", "warnings": "The optimiser's points go through the program's interface for dynamics, which can warn of a trajectory's energy whenever the search jumps to an unrelated structure. A real change of electronic state at a given structure shows against its single point, and is then listed as a doubt."}, "known_errors": ["This sort of step missed our check against measurements. Against 3 measured activation energies of hydrides' and HCl's sticking on Si(001) and Ge(001), with zero-point terms added and the lowest of our mechanisms for each, r²SCAN+rVV10 was off by 0.33 eV on average (98% of their mean size), and too low in each. On the same structures the error was 0.26 eV (77%) in HSE06-D3(BJ), 0.21 eV (62%) in rev-vdW-DF2, 0.19 eV (57%) in RPBE. An apparent activation energy of sticking is only a rough measure of the saddle's energy from the gas.", "In 94 random steps of this kind, a second search with two to four times the tries found a path more than 0.1 eV lower, or one with no barrier, in 6, where barriers averaged 1.0 eV. Six slower ones hadn't ended, and neither search can find a mechanism that wasn't among its routes.", "On our structures, mostly of non-metals, VASP's single points repeated 133 of r²SCAN+rVV10's barriers to 0.008 eV on average (1% of their mean size), and 159 reaction energies to 0.012 eV (1%). A finer k-mesh moved such values by under 0.01 eV on average (under 1%), and by 0.17 eV at most.", "Energies are electronic ones, extrapolated to no smearing, with no zero-point, thermal or entropy terms and no spin–orbit coupling. They hold for this slab and coverage, and the slab's size wasn't varied for this case."], "reacting_bonds": {"where_the_product's_search_began": "CBr₃ goes to the Ga atom and Br to the N atom", "bonds_to_form": ["C113–Ga2", "Br114–N6"], "bonds_to_break": ["C113–Br114"]}, "outcome": "No path for this step was found, so the barrier is unknown. One search ended thus: “It reacted in another way first.” The product is the lowest that a separate search with the potential found, relaxed by DFT.", "values": [{"quantity": "barrier", "definition": "No path was found.", "eV": null}, {"quantity": "adsorption energy", "definition": "The energy of the adsorbed complex less that of the reactants apart. It's negative where the gas binds, before it reacts. Only places near the reacting sites were searched.", "eV": {"r²SCAN+rVV10": -1.11, "HSE06-D3(BJ)": -1.24, "rev-vdW-DF2": -0.97, "RPBE": -0.04, "ωB97M-V": -0.99}, "agreement": "The slab's 4 methods with dispersion agree on the sign, and span 0.27 eV, or 24% of r²SCAN+rVV10's value. RPBE, without dispersion, has the same sign as r²SCAN+rVV10.", "zero_point_term_to_add_eV": {"r²SCAN+rVV10": 0.01}}, {"quantity": "reaction energy", "definition": "The energy of the surface after the step less that of the reactants apart. It's negative where the step releases energy.", "eV": {"r²SCAN+rVV10": -1.66, "HSE06-D3(BJ)": -1.9, "rev-vdW-DF2": -1.42, "RPBE": -0.15, "ωB97M-V": -1.72}, "agreement": "The slab's 4 methods with dispersion agree on the sign, and span 0.48 eV, or 29% of r²SCAN+rVV10's value. RPBE, without dispersion, has the same sign as r²SCAN+rVV10.", "zero_point_term_to_add_eV": {"r²SCAN+rVV10": 0.0}}], "states": {"about": "All of these are r²SCAN+rVV10's, unless a key names another method. An atom's number is its place in the cell, and a bonded neighbour is any atom within about 1.3 times the sum of the covalent radii, which at a saddle can be a mere contact. Energies count from the surface before the step, with any arriving gas far away. A slab's gap and edges are those of the whole thin slab at its k-points, surface states and underside included, so they aren't the material's own. Those points omit Γ, so they can overstate even the slab's gap, and serve only to compare states. Where a molecule has no bound empty level, its LUMO is a state of its box. The dipole is the whole cell's, and is positive where its positive end is on top.", "in_order": [{"state": "the surface before the step", "is": "a minimum", "bonded_neighbours_Å": {"Ga2": "N6 1.81, N22 1.90, N23 1.90", "N6": "Ga2 1.81, Ga26 1.88, Ga27 1.88"}, "bader_charges_e": {"Ga2": 1.55, "N6": -1.59}, "gap_eV": {"r²SCAN+rVV10": 2.66, "HSE06-D3(BJ)": 3.49}, "band_edges_from_the_vacuum_eV": {"r²SCAN+rVV10": {"highest_filled": -5.93, "lowest_empty": -3.26}, "HSE06-D3(BJ)": {"highest_filled": -6.32, "lowest_empty": -2.84}}, "dipole_e_Å": 0.14}, {"state": "the arriving gas", "is": "a molecule of CBr₄", "lengths_Å": {"C113–Br114": 1.94}, "bonded_neighbours_Å": {"C113": "Br114 1.94, Br115 1.94, Br117 1.94, Br116 1.94", "Br114": "C113 1.94"}, "bader_charges_e": {"C113": -0.02, "Br114": 0.01}, "homo_lumo_gap_eV": {"r²SCAN+rVV10": 3.76, "HSE06-D3(BJ)": 4.81}}, {"state": "the adsorbed complex", "is": "a minimum off the path, the lowest that was found with the gas whole, which may lie at another site", "energy_eV": -1.11, "lengths_Å": {"C113–Br114": 2.03, "Br114–Ga2": 2.71, "Br114–N14": 2.61}, "bonded_neighbours_Å": {"Ga2": "N6 1.83, N23 1.92, N22 1.92, Br114 2.71", "N14": "Ga10 1.83, Ga18 1.91, Ga19 1.91", "C113": "Br115 1.93, Br117 1.94, Br116 1.94, Br114 2.03", "Br114": "C113 2.03, Ga2 2.71"}, "bader_charges_e": {"Ga2": 1.59, "N14": -1.54, "C113": -0.06, "Br114": 0.01, "sum over the atoms from the gas": -0.07}, "gap_eV": {"r²SCAN+rVV10": 2.2, "HSE06-D3(BJ)": 3.1}, "dipole_e_Å": 0.23, "other_bonds_since_the_reactants": "Ga2–Br114 formed"}, {"state": "the surface after the step", "is": "a minimum", "energy_eV": -1.66, "lengths_Å": {"C113–Ga2": 2.04, "Br114–N6": 1.95, "C113–Br114": 3.73}, "bonded_neighbours_Å": {"Ga2": "N23 1.94, N22 1.94, N6 2.06, C113 2.04", "N6": "Br114 1.95, Ga26 1.99, Ga27 1.99, Ga2 2.06", "C113": "Br115 1.93, Br116 1.99, Br117 1.99, Ga2 2.04", "Br114": "N6 1.95, Ga10 2.79"}, "bader_charges_e": {"Ga2": 1.62, "N6": -1.21, "C113": -0.3, "Br114": 0.05, "sum over the atoms from the gas": -0.48}, "gap_eV": {"r²SCAN+rVV10": 1.9, "HSE06-D3(BJ)": 2.89}, "band_edges_from_the_vacuum_eV": {"r²SCAN+rVV10": {"highest_filled": -5.67, "lowest_empty": -3.77}, "HSE06-D3(BJ)": {"highest_filled": -6.15, "lowest_empty": -3.25}}, "dipole_e_Å": 0.08, "other_bonds_since_the_reactants": "Ga10–Br114 formed"}]}, "structures": {"about": "Positions in Å of the reacting groups and the atoms that hold them, with the vacuum along +z. The slab is periodic in its plane, so two bonded atoms may be printed a cell apart. The minima and saddles are r²SCAN+rVV10's.", "the surface before the step": "Ga2 4.77 2.72 13.64; N6 4.77 4.51 13.89; Ga10 4.77 7.90 13.64; N22 3.18 1.90 13.00; N23 6.35 1.90 13.00; Ga26 3.18 5.13 13.09; Ga27 6.35 5.13 13.09", "the surface after the step": "Ga2 4.77 2.48 14.05; N6 4.77 4.54 13.90; Ga10 4.77 7.82 13.69; N22 3.21 1.93 13.04; N23 6.32 1.93 13.04; Ga26 3.10 5.14 12.99; Ga27 6.43 5.14 12.99; C113 4.76 1.99 16.03; Br114 4.77 5.68 15.48; Br115 4.76 0.21 16.78; Br116 6.40 2.87 16.72; Br117 3.12 2.87 16.71"}, "run_times": ["relaxations with the learned potential PET-MAD and D3(BJ) (112 atoms): 22 s on 8 vCPUs (Intel Xeon).", "search for the step's paths with the learned potential PET-MAD and D3(BJ), 2 runs (117 atoms): 4,868 to 8,362 s each on 16 vCPUs (AMD EPYC).", "search for the lowest product with the learned potential PET-MAD and D3(BJ) (117 atoms): 325 s on 16 vCPUs (AMD EPYC).", "r²SCAN+rVV10 relaxation in our DFT code, with the learned potential PET-MAD choosing the steps, 6 runs (112 to 117 atoms): 55 to 731 s each on 16 vCPUs (AMD EPYC, Intel Xeon).", "r²SCAN+rVV10 single point in our DFT code, with a search for lower electronic states, 6 runs (112 to 117 atoms): 89 to 266 s each on 16 vCPUs (AMD EPYC, AMD EPYC 9755, Intel Xeon, Intel Xeon 6975P-C).", "r²SCAN+rVV10 relaxation of a molecule in our DFT code, with the learned potential PET-MAD choosing the steps (5 atoms): 15 s on 8 vCPUs (AMD EPYC).", "r²SCAN+rVV10 single point of a molecule in our DFT code, with a search for lower electronic states (5 atoms): 13 s on 8 vCPUs (AMD EPYC).", "rev-vdW-DF2 single point of a molecule in our DFT code, with a search for lower electronic states (5 atoms): 54 s on 8 vCPUs (Intel Xeon).", "RPBE single point of a molecule in our DFT code, with a search for lower electronic states (5 atoms): 26 s on 8 vCPUs (Intel Xeon).", "HSE06-D3(BJ) single point of a molecule in our DFT code, with a search for lower electronic states (5 atoms): 25 s on 8 vCPUs (AMD EPYC 9755).", "ωB97M-V single point of a molecule in our DFT code, with a search for lower electronic states (5 atoms): 89 s on 8 vCPUs (AMD EPYC 9755).", "rev-vdW-DF2 single point in our DFT code, with a search for lower electronic states, 5 runs (112 to 117 atoms): 70 to 189 s each on 16 vCPUs (AMD EPYC, AMD EPYC 9755).", "RPBE single point in our DFT code, with a search for lower electronic states, 5 runs (112 to 117 atoms): 53 to 371 s each on 16 vCPUs (AMD EPYC, Intel Xeon).", "HSE06-D3(BJ) single point in our DFT code, with a search for lower electronic states, 4 runs (112 to 117 atoms): 23 to 28 s each on one H100.", "ωB97M-V single point in our DFT code, with a search for lower electronic states, 4 runs (112 to 117 atoms): 54 to 71 s each on one H100.", "r²SCAN+rVV10 force constants by finite differences in our DFT code, 5 runs (112 to 117 atoms): 382 to 2,034 s each on 16 vCPUs (AMD EPYC, AMD EPYC 9755, Intel Xeon).", "r²SCAN+rVV10 force constants by finite differences in our DFT code (5 atoms): 112 s on 8 vCPUs (AMD EPYC 9755).", "r²SCAN+rVV10 search for saddles and their ends in our DFT code, with the learned potential PET-MAD choosing the steps (117 atoms): 8,254 s on 16 vCPUs (Intel Xeon).", "HSE06-D3(BJ) single point in our DFT code, with a search for lower electronic states (112 atoms): 26 s on one H200.", "ωB97M-V single point in our DFT code, with a search for lower electronic states (112 atoms): 59 s on one H200."]}